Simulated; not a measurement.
{"material": "amorphous Si₅₀Al₂₆Y₂₄ oxynitride with 31% N", "family": "silicate, aluminate and oxynitride glasses", "design": {"Al": 26, "Mg": 0, "Sr": 0, "La": 0, "Y": 24, "Sc": 0, "Ta": 0, "Ti": 0, "nitrogen": 31}, "nominal_atomic_percent": {"Si": 19.88, "Al": 10.34, "Y": 9.54, "O": 41.57, "N": 18.68}, "method": "A learned potential (a NEP fitted to r²SCAN) cooled 16 melts of about 400 atoms from 3841 K at 7 K/ps in LAMMPS. Anions were kept from pairing in the melts, and any percentage of N in the name is of the anions. The densities and neighbours are the potential's, at 300 K, over the 16 that stayed amorphous. The mean coordination counts the anions around a cation, which lie within 2.4 Å of Al, 2.1 Å of Si and 3 Å of Y, or 0.1 Å more for nitrogen. The neighbours are counted in the same way. The rest are means over small cells, which the potential quenched faster. r²SCAN in the DFT code relaxed the atoms without spin, in a cell whose volume the potential had set, and HSE06 was run on the result. A gap lies between a cell's highest filled and lowest empty levels at Γ, so tail and defect states count. The formation energy is from the elements' crystals and O₂ and N₂ molecules, with no correction. The quench is many orders of magnitude faster than any real melt's, and the glass has no hydrogen or pores, so a deposited film may be denser or lighter. This composition may crystallise, unmix or lose nitrogen when it is really melted.", "check_against_measurements": {"summary": "This method's density was compared with 56 measurements on bulk silicate, aluminate and oxynitride glasses, of which 23 were new after the potential's last refit. It was 4% low on average and 11% low at worst, in the only glass with Ta, and a change between two glasses was off by 3.7% (root mean square). Only one glass had Ti, and every one with nitrogen also had Mg, Sr, Sc, Y or La. The number density is the same quantity over the known mean mass, so it has the same errors. No deposited film was compared, and nor was any gap, formation energy or coordination number.", "properties": {"density": {"bar": "met", "least_change_taken_as_resolved": "8%"}, "number density": {"bar": "met", "least_change_taken_as_resolved": "8%"}}}, "density_g_per_cm3": {"mean": 3.454, "standard_error": 0.009}, "atoms_per_nm3": {"mean": 79.641, "standard_error": 0.192}, "mean_coordination": {"mean": 4.673, "standard_error": 0.011}, "formation_energy_ev_per_atom": {"mean": -2.56, "standard_error": 0.016}, "r2scan_gap_ev": {"mean": 3.462, "standard_error": 0.078}, "hse06_gap_ev": {"mean": 4.35, "standard_error": 0.081}, "each_glass_density_g_per_cm3": [3.396, 3.518, 3.494, 3.434, 3.42, 3.462, 3.48, 3.489, 3.442, 3.445, 3.481, 3.433, 3.427, 3.508, 3.412, 3.426], "neighbours": {"Al": {"O": {"number": 2.976, "distance_angstrom": 1.813}, "N": {"number": 1.245, "distance_angstrom": 1.894}}, "Si": {"O": {"number": 2.145, "distance_angstrom": 1.654}, "N": {"number": 1.859, "distance_angstrom": 1.725}}, "Y": {"O": {"number": 5.013, "distance_angstrom": 2.389}, "N": {"number": 1.543, "distance_angstrom": 2.506}}}, "small_cells": {"asked": 6, "relaxed": 6, "with_hse06": 6, "whose_relaxation_ended_early": 0, "with_crystalline_order": 0}, "run_times": ["a learned potential's quench at 7 K/ps in LAMMPS, 4 melts to a run, 4 runs (400 atoms): 2,864 to 2,956 s each on 4 vCPUs (Intel Xeon).", "a learned potential's quench of 6 small cells in LAMMPS (78 atoms): 371 s on 4 vCPUs (AMD EPYC).", "r²SCAN relaxation, 6 runs (78 to 80 atoms): 16 to 62 s each on 16 vCPUs (AMD EPYC, Intel Xeon).", "r²SCAN single point, 6 runs (78 to 80 atoms): 8 to 15 s each on 16 vCPUs (AMD EPYC, Intel Xeon).", "HSE06 single point, 6 runs (78 to 80 atoms): 12 to 30 s each on 16 vCPUs (AMD EPYC, Intel Xeon)."]}